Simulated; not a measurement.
{"formula": "Sc4HfAu5", "space_group": "P4/mmm", "property": "relaxed structure and formation energy", "method": {"name": "r²SCAN", "program": "our DFT code", "known_error": "On alloys and other crystals with few anions or none in our tests, it missed measured formation enthalpies by 0.05 eV per atom and volumes by 1.5% on average. Its competing phases and elements may have used any of our builds. Put on one zero, their energies agreed within 0.13 meV per atom in nine of ten, but about one magnetic run in fifty ended in another state."}, "notes": ["A learned potential took the relaxation's first steps, and DFT finished it. No distortion of lower symmetry was looked for, except any that an order of spins or orbitals brings, so the crystal may be unstable against one.", "The values with spin–orbit coupling rest on a further run, with no atom moved and the spins started along c. All the others leave it out. In our tests on six compounds, our DFT code and VASP differed by 0.01 eV per atom on average in the coupling's effect on the formation energy.", "The hull is built from a list of measured and predicted phases of these elements, in the same method. Most of those were relaxed by a learned potential and then loosely by DFT, which in a few left the potential's cell as it was.", "In our tests the cohesive energies of 22 transition metals missed by 0.4 eV per atom on average, and a compound carries its elements' errors in proportion.", "The states at the Fermi level are averaged over about 0.1 eV.", "A label such as Sc1 counts that element's sites, in the structure's order.", "The formation energy is relative to hcp Sc (ferromagnetic in r²SCAN, unlike the real metal; the moments lower that metal by about 40 meV per Sc atom), hcp Hf and fcc Au.", "Our list of phases has no other structure of this formula, so none was compared."], "caution": "Some of these results are doubtful; see the notes after them.", "structure": {"cell": {"a": 3.368, "c": 17.083}, "sites": [["Sc", "2g", 0, 0, 0.2013], ["Sc", "2g", 0, 0, 0.4004], ["Hf", "1a", 0, 0, 0], ["Au", "1d", 0.5, 0.5, 0.5], ["Au", "2h", 0.5, 0.5, 0.1008], ["Au", "2h", 0.5, 0.5, 0.3008]], "relaxed_in": "r²SCAN", "before_relaxation": {"source": "a calculated one from the Alexandria database", "space_group": "P4/mmm", "cell": {"a": 3.371, "c": 17.342}, "sites": [["Sc", "2g", 0, 0, 0.202], ["Sc", "2g", 0, 0, 0.4005], ["Hf", "1a", 0, 0, 0], ["Au", "1d", 0.5, 0.5, 0.5], ["Au", "2h", 0.5, 0.5, 0.1007], ["Au", "2h", 0.5, 0.5, 0.3013]]}}, "values": {"formation_energy_eV_per_atom": -0.769, "energy_above_hull_meV_per_atom": 36, "cohesive_energy_eV_per_atom": 4.73, "band_gap_eV": 0.0, "states_at_fermi_level_per_eV_per_atom": 0.64, "unenhanced_sommerfeld_coefficient_mJ_per_K2_per_mol_of_atoms": 1.52, "density_g_per_cm3": 11.51, "volume_Å3_per_atom": 19.38, "magnetic_order": "ferromagnetic", "kind_of_order_is_decided_in_this_method": false, "net_moment_μB_per_formula_unit": 0.61, "formation_energy_with_spin_orbit_eV_per_atom": -0.802, "band_gap_with_spin_orbit_eV": 0.0, "states_at_fermi_level_with_spin_orbit_per_eV_per_atom": 0.67, "dimensions_of_bonding": 3, "is_polar": false, "nearest_neighbours_Å": {"Sc–Au": 2.93, "Hf–Au": 2.94}, "neighbours": {"Sc1": "8 Au at 2.93 Å, 5 Sc (4 at 3.37 and 1 at 3.40 Å) and 1 Hf at 3.44 Å", "Sc2": "8 Au at 2.93 Å and 6 Sc (4 at 3.37 and 2 at 3.40 Å)", "Hf": "8 Au at 2.94 Å, 4 Hf at 3.37 Å and 2 Sc at 3.44 Å", "Au1": "8 Sc at 2.93 Å and 6 Au (4 at 3.37 and 2 at 3.40 Å)", "Au2": "4 Sc at 2.93 Å, 4 Hf at 2.94 Å and 6 Au (4 at 3.37, 1 at 3.42 and 1 at 3.45 Å)", "Au3": "8 Sc at 2.93 Å and 6 Au (4 at 3.37, 1 at 3.40 and 1 at 3.42 Å)"}, "lowest_mixture_of_other_formulas": [{"formula": "ScAu", "space_group": "Cmcm", "share_of_atoms": 0.8, "formation_energy_eV_per_atom": -0.86, "structure_is_by_analogy": true}, {"formula": "HfAu", "space_group": "P4/nmm", "share_of_atoms": 0.2, "formation_energy_eV_per_atom": -0.584, "structure_is_from": "the Materials Project"}], "energy_above_that_mixture_meV_per_atom": 36}, "notes_on_the_results": {"notes": ["The ScAu in the mixture lies 5 meV per atom below a measured form, which is in space group Pm-3m (COD 1510291).", "The magnetic order is undecided, since the lowest states are too close to rank with confidence. DFT often gives a metal weak moments that the real one lacks, so this one's may not be real."]}, "run_times": {"relaxation_and_ground_state": ["The learned potential PET-MAD, first guess at the structure, which DFT may not use (10 atoms): 12 s on 4 vCPUs (AMD EPYC).", "Our DFT code, r²SCAN single point, 3 runs (10 atoms): from 14 s (256 k-points, light settings) to 22 s (256 k-points, spin-polarised, light settings) on 4 vCPUs (AMD EPYC), summing to 51 s.", "Our DFT code, r²SCAN single point, 6 runs (spin-polarised): from 15 s (20 atoms, 128 k-points, light settings) to 63 s (40 atoms, 64 k-points, light settings) on 16 vCPUs (AMD EPYC), summing to 3.3 min.", "Our DFT code, r²SCAN relaxation (10 atoms, 256 k-points, spin-polarised, 4 steps): 21 s on 16 vCPUs (AMD EPYC).", "Our DFT code, r²SCAN single point, 2 runs (20 atoms, 128 k-points, spin-polarised, light settings): 32 to 35 s each on 16 vCPUs (AMD EPYC).", "Our DFT code, r²SCAN single point with band energies (10 atoms, 484 k-points, bands at 141 k-points, spin-polarised): 25 s on 16 vCPUs (AMD EPYC).", "Our DFT code, r²SCAN single point with density of states (10 atoms, 98 k-points, 784-point k-mesh for the density of states, spin-polarised): 21 s on 16 vCPUs (AMD EPYC).", "Our DFT code, r²SCAN+SOC single point with density of states (10 atoms, 98 k-points, 784-point k-mesh for the density of states): 39 s on 16 vCPUs (AMD EPYC).", "Together these used 1.7 vCPU-hours."]}}